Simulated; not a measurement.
{"formula": "BaRh2B2N", "space_group": "I4/mmm", "property": "plasma frequency and Fermi velocity", "method": {"name": "r²SCAN", "program": "The DFT code and BoltzTraP2 26.3.1", "known_error": "In our tests on 28 metals, its plasma frequencies missed the measured ones by 13% in the median and were mostly too high, most of all in the magnets Fe and FeSn, at 1.7 and 2.6 times the measured."}, "notes": ["BoltzTraP2 interpolated the bands from 264 irreducible k-points. The sums over the Fermi surface are at 300 K, without spin–orbit coupling. The plasma frequency is Drude's, unscreened. All electrons are taken to have one mean free path λ, which isn't calculated. Correlations that make electrons heavier are left out."], "structure": {"cell": {"a": 3.965, "c": 10.138}, "sites": [["Ba", "2a", 0, 0, 0], ["Rh", "4d", 0, 0.5, 0.25], ["B", "4e", 0, 0, 0.3588], ["N", "2b", 0, 0, 0.5]], "relaxed_in": "r²SCAN", "starting_structure": "a calculated one, made by putting other elements into a structure from the Materials Project or the Crystallography Open Database and relaxing it with the learned potential PET-OMat"}, "values": {"plasma_frequency_eV": 4.53, "rms_fermi_velocity_1e5_m_per_s": 7.42, "resistivity_times_mean_free_path_1e-16_ohm_m2": 18.5, "lowest_plasma_frequency_eV": 1.73, "highest_plasma_frequency_eV": 5.41, "resistivity_times_mean_free_path_along_best_axis_1e-16_ohm_m2": 12.9, "resistivity_times_mean_free_path_along_worst_axis_1e-16_ohm_m2": 135}, "ground_state": {"method": "r²SCAN", "program": "dft", "energy_above_hull_meV_per_atom": 32, "magnetic_order": "none"}, "notes_on_the_results": {"notes": ["The plasma frequency is 5.41 eV in the ab plane and 1.73 along c, with a root mean square of 4.53. On their own k-mesh, these sums have 0.19 states per eV and atom at the Fermi level.", "The resistivity times λ is 12.9 × 10⁻¹⁶ Ω m² in the ab plane and 135 along c, with a harmonic mean of 18.5."]}, "run_times": {"this_property": ["r²SCAN single point with band energies, 3 runs (6 atoms, 576 k-points): from 10 s (bands at 89 k-points) to 12 s (bands at 320 k-points) on 4 vCPUs (AMD EPYC), summing to 34 s.", "BoltzTraP2, band interpolation and Boltzmann transport, 2 runs (6 atoms, 4 bands): 5 s (89 irreducible k-points) and 5 s (264 irreducible k-points) on 4 vCPUs (AMD EPYC).", "Together these used 2.9 vCPU-minutes."]}}